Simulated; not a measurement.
{"formula": "ZnBeTe2", "space_group": "Cm", "property": "dielectric response", "method": {"name": "r²SCAN perturbation theory for the field, and r²SCAN+rVV10 finite displacements for the vibrations, at 0 K", "program": "dft", "known_error": "In our tests against measurements, in r²SCAN, electronic permittivities of main-group and closed-shell compounds were typically 4% too high (65 crystals), and static ones under 20 were 4% off (85, mostly measured at room temperature)."}, "notes": ["The indices and the reflectance, at normal incidence, hold well below the gap and above the vibrations, and the polarisability is by Clausius and Mossotti's relation. A single permittivity is a mean over directions, and the single index and the reflectance follow from the mean electronic permittivity. The principal indices are listed lowest first, and the birefringence is their spread.", "Tensors have x along a and y in the plane of a and b, and a Born tensor is that of the atom at its site's listed position, with a row for each direction of the field. An element's sites are numbered in the structure's order.", "The listed frequencies are harmonic, at Γ and transverse, with each degenerate set given once. Stability away from Γ wasn't calculated.", "The static permittivity is for a cell that keeps its shape, so it leaves out any part from a piezoelectric strain.", "The values leave out spin–orbit coupling.", "The remaining notes are on the crystal's structure and ground state.", "The gap in r²SCAN+rVV10 is typically 20 to 30% too narrow, by our tests.", "With spin–orbit coupling a gap in r²SCAN+rVV10 is usually too narrow, so it needn't be nearer the real one than the gap without."], "values": {"static_permittivity": 9.12, "electronic_permittivity": 7.27, "ionic_permittivity": 1.85, "refractive_index": 2.7, "principal_refractive_indices": [2.676, 2.692, 2.719], "birefringence": 0.043, "reflectance_below_the_gap": 0.211, "electronic_polarisability_Å3_per_formula_unit": 16.3, "static_permittivity_tensor": [[9.33, 0, 0.18], [0, 8.97, 0], [0.18, 0, 9.06]], "electronic_permittivity_tensor": [[7.32, 0, 0.07], [0, 7.16, 0], [0.07, 0, 7.32]], "born_charges_e": [{"site": "Zn1", "mean": 1.87, "tensor": [[1.85, 0, 0.07], [0, 1.75, 0], [0.11, 0, 2.0]]}, {"site": "Zn2", "mean": 1.85, "tensor": [[1.85, 0, 0.06], [0, 1.77, 0], [0.02, 0, 1.92]]}, {"site": "Be1", "mean": 1.51, "tensor": [[1.63, 0, 0.02], [0, 1.59, 0], [0, 0, 1.33]]}, {"site": "Be2", "mean": 1.52, "tensor": [[1.61, 0, 0.02], [0, 1.49, 0], [0.06, 0, 1.45]]}, {"site": "Te1", "mean": -1.67, "tensor": [[-1.59, 0, -0.09], [0, -1.73, 0], [-0.07, 0, -1.68]]}, {"site": "Te2", "mean": -1.62, "tensor": [[-1.7, 0, -0.06], [0, -1.65, 0], [-0.12, 0, -1.51]]}, {"site": "Te3", "mean": -1.71, "tensor": [[-1.87, 0, -0.01], [0, -1.6, 0], [-0.05, 0, -1.66]]}, {"site": "Te4", "mean": -1.75, "tensor": [[-1.78, 0, -0.01], [0, -1.62, 0], [0.05, 0, -1.86]]}], "infrared_active_frequencies_cm-1": [47, 53, 68, 72, 73, 76, 143, 150, 154, 185, 186, 188, 193, 196, 201, 384, 404, 414, 429, 456, 470], "permittivity_that_each_adds": [0.0, 0.0, 0.07, 0.01, 0.08, 0.0, 0.01, 0.01, 0.0, 0.1, 0.13, 0.18, 0.14, 0.14, 0.19, 0.08, 0.29, 0.21, 0.01, 0.09, 0.1], "other_optical_frequencies_cm-1": [], "highest_polar_longitudinal_frequency_cm-1": 482}, "structure": {"cell": {"a": 15.374, "b": 4.125, "c": 7.168, "beta": 117.48}, "sites": [["Zn", "2a", 0, 0, 0], ["Zn", "2a", 0.2434, 0, 0.9112], ["Be", "2a", 0.4943, 0, 0.4907], ["Be", "2a", 0.7498, 0, 0.418], ["Te", "2a", 0.0524, 0, 0.7021], ["Te", "2a", 0.3114, 0, 0.3216], ["Te", "2a", 0.568, 0, 0.2485], ["Te", "2a", 0.8093, 0, 0.7967]], "relaxed_in": "r²SCAN+rVV10", "starting_structure": "a calculated one from the Alexandria database"}, "ground_state": {"method": "r²SCAN+rVV10", "program": "dft", "energy_above_hull_meV_per_atom": 27, "magnetic_order": "none"}, "notes_on_the_results": {"notes": ["Of the 1.85 that the ions add to the mean permittivity, 0.29 comes from the vibration at 404 cm⁻¹ (kinetic energy 94% Be), 0.21 from that at 414 cm⁻¹ (94% Be) and 0.19 from that at 201 cm⁻¹ (71% Zn and 29% Te). The lowest vibration that adds 0.1 or more is at 186 cm⁻¹ (69% Zn and 31% Te), and adds 0.13. The polar vibrations' mean frequency, weighted by what each adds and taken over inverse squares, is 200 cm⁻¹. That leaves out those under 73 cm⁻¹, which together add only 0.08.", "The lowest optical vibration's kinetic energy is 63% Te and 36% Zn, and the highest one's 98% Be."]}, "run_times": {"this_property": ["r²SCAN+rVV10 finite-difference Γ-point phonons with their ground state (8 atoms, 80 k-points): 50 s on 16 vCPUs (AMD EPYC).", "r²SCAN DFPT permittivity and Born charges with their ground state (8 atoms, 80 k-points, further k-points of its own for the field's response): 51 s on 16 vCPUs (Intel Xeon).", "Together these used 27 vCPU-minutes."]}}